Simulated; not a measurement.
{"material": "amorphous SiO₂/largely crystalline HfO₂ with an oxide layer of 50% Pa and 50% Ta, at 3.6×10¹⁴ cations/cm²", "family": "thinner and thicker dipole layers between amorphous silica and largely crystalline hafnia", "design": {"dopant": "Ta", "codopant": "Pa", "share": 50, "cations": 4}, "added_cations_1e14_per_cm2": {"Pa": 1.81, "Ta": 1.81}, "method": "Learned potentials made this structure. NEP89 quenched the two films, and PET-MAD relaxed them, and then, with every mass set to 25 u, melted the middle of the stack at 5000 K, held it at 3200 K for 4.5 ps, cooled it to 1400 K in 9 ps and then to 100 K, and relaxed it. r²SCAN at 500 eV (PAW, Γ point, dipole correction) then relaxed it for up to 12 steps, towards 0.12 eV/Å. Atoms tagged 0 stayed where the potentials put them, and those tagged 2 moved as one body. The undoped stacks' and crystalline oxides' values were calculated beforehand in the DFT code, with the same PAW files. A threshold shift is the vacuum step of a blank, which is the same stack with a layer of HfO₂, less this stack's. The blank's layer has as many cations as this one. What HSE06 adds to the blank is taken from a blank with eight. No cell was tested for whether bonds still join the silica to the hafnia.", "check_against_measurements": "At this dose the method failed its check. With La, Al and Y, mean shifts from the blank were 0.165 V off, where predicting no shift gives 0.166, though the three came out in the measured order. From the stack with no layer, which wasn't the check's zero, they were 0.05 V off. The measured values were interpolated or scaled from other doses, and the other elements and quantities are unchecked at this one. No measured shift was compared for Pa. Measured with Ta alone, in other stacks: about +0.1 V from a cap of unknown dose (Sato et al., VLSI Symposium 2008).", "limits": "There is no silicon channel, gate metal or fixed charge, and the layer was put at the interface by hand. The potentials have no explicit long-range electrostatics. PET-MAD's energies favour large dipoles more than r²SCAN's do, so it probably exaggerates differences between layers. The slab's free faces can set its gap. The melt's height is fixed by an assumed volume for each oxide, which the added thickness mostly repeats.", "note": "This is one small glass. Its step scatters from glass to glass by 0.6 to 1.2 V, depending on the layer, so only the mean of many is a prediction. A state's shares are as the DFT code divides it among the atoms, and another division would give other shares.", "zero_of_the_shifts": "The blank only adds HfO₂ to HfO₂, which should shift nothing, yet its vacuum step lies 0.21 ± 0.05 V from that of the stack with no layer, for an unknown cause. So the zero of these shifts is unsure by about that much, and those from the blank were mostly more negative than the measured ones.", "threshold_shift_of_all_cells_V": {"mean": -0.216, "standard_error": 0.064, "cells": 125, "mean_from_the_stack_with_no_layer": -0.003}, "r2SCAN": {"vacuum_step_hafnia_less_silica_eV": -1.081, "slab_gap_eV": 3.21, "highest_filled_state_shares": {"O": 0.94, "Si": 0.0, "Hf": 0.05, "Pa": 0.01, "Ta": 0.0}, "lowest_empty_state_shares": {"O": 0.11, "Si": 0.0, "Hf": 0.01, "Pa": 0.88, "Ta": 0.0}, "threshold_shift_V": 0.123, "largest_force_left_eV_per_angstrom": 0.14, "dopants": {"Pa": {"effective_coordination_number": 4.8, "oxygen_bond_angstrom": 2.128, "share_of_its_oxygens_on_Si": 0.2, "share_of_its_oxygens_on_Hf": 0.8}, "Ta": {"effective_coordination_number": 5.53, "oxygen_bond_angstrom": 1.967, "share_of_its_oxygens_on_Si": 0.4, "share_of_its_oxygens_on_Hf": 0.6}}, "Si_O_Si_bridges": 44, "oxygens_on_one_Si": 8, "O_O_bonds": 0}, "structure_from_the_learned_potentials": {"cell_angstrom": [10.5, 10.5, 28.0], "elements": "O O O Si O O Si Si O O O O O O Si O O Si Si O O O Si O O Si Si Si Si O O O Si Si O O O O O O O O O Si O Si O O O O O O Si Si Si O Si O Si O Si O O Si O Si Si O O O O O O O Hf O O O Hf O O O Hf O O O O Hf Hf Hf O Hf Hf Hf O Hf Hf O Hf O Hf Hf O O O Hf Hf O O O O O Hf O O O Hf O O O Hf Hf O Hf O Hf Hf O O O O O O O O O Hf O O O O O O O Pa Pa O O O Ta O O O Ta O O O O", "tags": "00101011101100111000011000001111010101111000110011001100011111110000110021212221121112122211212111211121221221111212221222212111111222112222121211111111111111", "positions_angstrom": [[1.993, 1.491, 8.825], [4.124, 2.274, 7.428], [2.114, 0.133, 13.672], [9.264, 4.665, 5.904], [8.676, 8.693, 9.861], [5.684, 2.677, 5.397], [4.797, 9.93, 9.462], [3.575, 5.002, 10.622], [7.521, 8.501, 12.244], [8.797, 4.752, 7.458], [6.12, 9.229, 10.056], [0.681, 5.788, 9.792], [2.145, 7.383, 7.888], [10.11, 0.345, 8.58], [6.593, 5.247, 10.73], [9.723, 7.906, 14.278], [3.498, 3.79, 9.538], [0.971, 0.713, 7.818], [4.201, 2.12, 5.822], [4.209, 0.537, 5.46], [8.827, 8.846, 5.913], [4.14, 2.479, 12.226], [8.756, 10.162, 9.144], [0.707, 1.694, 6.535], [6.186, 9.282, 5.893], [2.077, 8.446, 6.655], [9.853, 7.606, 6.223], [4.667, 9.713, 6.281], [5.236, 1.499, 11.596], [3.34, 6.581, 10.256], [7.706, 4.777, 11.8], [6.714, 4.651, 9.212], [0.854, 7.152, 8.853], [8.922, 3.984, 12.568], [7.365, 2.613, 7.527], [2.356, 4.774, 11.686], [4.688, 10.034, 7.869], [3.501, 9.08, 9.73], [0.694, 6.705, 12.424], [1.168, 8.2, 10.076], [2.908, 8.508, 12.144], [10.065, 7.369, 7.85], [2.804, 2.816, 5.249], [7.881, 3.848, 8.445], [4.632, 0.818, 10.255], [8.066, 2.108, 10.806], [1.689, 9.894, 7.26], [1.978, 3.761, 7.526], [8.691, 5.886, 16.614], [5.074, 4.983, 11.307], [3.549, 8.567, 5.98], [7.71, 10.076, 7.917], [2.771, 9.172, 13.622], [0.873, 5.443, 11.407], [2.926, 2.761, 8.395], [8.186, 3.61, 5.23], [1.425, 3.113, 6.141], [8.285, 0.593, 10.363], [7.295, 8.312, 10.647], [6.83, 6.806, 10.452], [2.71, 8.062, 10.626], [6.487, 2.359, 11.009], [4.353, 1.451, 15.025], [0.648, 7.114, 14.01], [9.304, 6.249, 5.487], [7.235, 2.443, 5.905], [7.643, 9.903, 6.306], [7.726, 0.898, 5.614], [8.68, 3.098, 9.659], [10.298, 4.363, 11.841], [0.268, 4.088, 5.57], [0.856, 7.983, 5.672], [8.17, 4.852, 22.717], [1.251, 3.024, 17.089], [1.625, 3.099, 22.341], [4.981, 10.134, 16.831], [8.167, 1.353, 22.713], [0.154, 10.1, 20.956], [9.54, 8.35, 21.242], [4.092, 1.366, 19.013], [9.142, 10.335, 16.799], [0.152, 3.102, 20.954], [8.225, 6.682, 18.539], [2.333, 0.38, 16.761], [3.905, 3.126, 17.084], [2.877, 10.107, 20.758], [6.707, 1.335, 15.763], [1.626, 10.1, 22.343], [1.626, 6.599, 22.337], [6.877, 6.6, 22.345], [1.523, 1.271, 19.185], [2.558, 2.832, 18.668], [4.292, 8.352, 21.239], [2.54, 10.193, 18.6], [2.92, 8.352, 22.709], [5.326, 1.601, 17.314], [4.877, 4.938, 17.491], [6.47, 8.655, 15.386], [6.873, 3.1, 22.342], [4.24, 9.25, 14.288], [8.102, 2.896, 18.638], [8.79, 1.15, 15.469], [0.477, 1.351, 22.769], [0.775, 5.818, 14.952], [2.92, 4.85, 22.707], [9.54, 1.35, 21.242], [1.979, 1.427, 15.161], [5.729, 8.354, 22.77], [5.402, 3.099, 20.951], [2.48, 3.36, 14.559], [6.924, 1.12, 18.494], [9.339, 1.392, 19.166], [7.332, 4.908, 15.227], [2.879, 6.602, 20.753], [9.352, 8.278, 19.121], [5.405, 6.602, 20.955], [4.287, 1.35, 21.242], [0.479, 4.853, 22.767], [7.278, 6.502, 14.153], [8.128, 10.101, 20.758], [6.875, 10.1, 22.341], [9.538, 4.851, 21.242], [8.17, 8.35, 22.715], [5.342, 8.23, 17.366], [0.479, 8.348, 22.768], [2.481, 6.839, 18.66], [8.403, 10.101, 18.608], [8.966, 4.268, 14.158], [6.323, 6.293, 17.946], [9.005, 4.798, 19.04], [5.712, 0.492, 12.802], [8.127, 6.6, 20.759], [0.154, 6.6, 20.948], [5.728, 4.85, 22.766], [4.134, 8.487, 19.034], [3.686, 4.827, 19.127], [4.291, 4.85, 21.237], [5.726, 1.35, 22.768], [2.873, 3.096, 20.754], [2.919, 1.352, 22.717], [6.359, 3.534, 17.756], [8.124, 3.104, 20.757], [7.046, 8.608, 18.283], [5.406, 10.101, 20.949], [4.402, 3.554, 14.058], [0.028, 4.525, 16.448], [6.416, 3.479, 13.994], [1.834, 8.112, 14.42], [8.756, 2.397, 12.242], [5.698, 10.478, 14.675], [1.524, 8.507, 18.535], [1.104, 5.576, 17.961], [7.867, 10.278, 14.189], [7.899, 8.292, 14.056], [8.8, 2.986, 16.69], [3.827, 6.744, 17.148], [5.28, 5.089, 15.514], [0.049, 1.746, 14.889]]}, "structure_after_r2SCAN": {"cell_angstrom": [10.5, 10.5, 28.0], "elements": "O O O Si O O Si Si O O O O O O Si O O Si Si O O O Si O O Si Si Si Si O O O Si Si O O O O O O O O O Si O Si O O O O O O Si Si Si O Si O Si O Si O O Si O Si Si O O O O O O O Hf O O O Hf O O O Hf O O O O Hf Hf Hf O Hf Hf Hf O Hf Hf O Hf O Hf Hf O O O Hf Hf O O O O O Hf O O O Hf O O O Hf Hf O Hf O Hf Hf O O O O O O O O O Hf O O O O O O O Pa Pa O O O Ta O O O Ta O O O O", "tags": "00101011101100111000011000001111010101111000110011001100011111110000110021212221121112122211212111211121221221111212221222212111111222112222121211111111111111", "positions_angstrom": [[1.993, 1.491, 8.825], [4.124, 2.274, 7.428], [2.0, 0.24, 13.336], [9.264, 4.665, 5.904], [8.636, 8.749, 9.889], [5.684, 2.677, 5.397], [4.754, 10.019, 9.447], [3.541, 5.088, 10.543], [7.334, 8.468, 12.194], [8.797, 4.752, 7.458], [6.073, 9.358, 10.067], [0.657, 5.81, 9.81], [2.145, 7.383, 7.888], [10.11, 0.345, 8.58], [6.549, 5.339, 10.63], [9.471, 8.03, 14.166], [3.456, 3.846, 9.508], [0.971, 0.713, 7.818], [4.201, 2.12, 5.822], [4.209, 0.537, 5.46], [8.827, 8.846, 5.913], [4.002, 2.634, 11.962], [8.74, 10.209, 9.158], [0.707, 1.694, 6.535], [6.186, 9.282, 5.893], [2.077, 8.446, 6.655], [9.853, 7.606, 6.223], [4.667, 9.713, 6.281], [5.122, 1.621, 11.436], [3.329, 6.654, 10.142], [7.683, 4.941, 11.705], [6.682, 4.654, 9.157], [0.854, 7.152, 8.853], [8.826, 4.13, 12.557], [7.365, 2.613, 7.527], [2.355, 4.926, 11.675], [4.688, 10.034, 7.869], [3.446, 9.231, 9.82], [0.556, 6.782, 12.41], [1.144, 8.231, 10.046], [2.849, 8.388, 12.153], [10.065, 7.369, 7.85], [2.804, 2.816, 5.249], [7.881, 3.848, 8.445], [4.592, 0.99, 10.05], [8.027, 2.174, 10.811], [1.689, 9.894, 7.26], [1.978, 3.761, 7.526], [8.426, 6.225, 16.441], [5.038, 5.077, 11.227], [3.549, 8.567, 5.98], [7.71, 10.076, 7.917], [2.598, 9.264, 13.502], [0.817, 5.509, 11.434], [2.926, 2.761, 8.395], [8.186, 3.61, 5.23], [1.425, 3.113, 6.141], [8.291, 0.666, 10.372], [7.214, 8.365, 10.59], [6.739, 6.884, 10.255], [2.683, 8.105, 10.595], [6.444, 2.426, 10.953], [4.077, 1.716, 14.79], [0.422, 7.293, 13.961], [9.304, 6.249, 5.487], [7.235, 2.443, 5.905], [7.643, 9.903, 6.306], [7.726, 0.898, 5.614], [8.686, 3.149, 9.674], [10.271, 4.404, 11.898], [0.268, 4.088, 5.57], [0.856, 7.983, 5.672], [7.632, 5.158, 22.386], [0.747, 3.214, 16.592], [1.088, 3.405, 22.01], [4.656, 10.385, 16.565], [7.629, 1.659, 22.381], [-0.384, 10.406, 20.624], [9.002, 8.655, 20.911], [3.528, 1.673, 18.676], [8.68, 10.537, 16.597], [-0.386, 3.407, 20.622], [7.698, 7.006, 18.254], [2.059, 0.618, 16.452], [3.381, 3.455, 16.767], [2.339, 10.413, 20.426], [6.376, 1.475, 15.593], [1.088, 10.406, 22.012], [1.088, 6.905, 22.005], [6.339, 6.906, 22.013], [0.952, 1.636, 18.764], [1.973, 3.247, 18.306], [3.754, 8.658, 20.908], [1.928, 10.504, 18.309], [2.382, 8.658, 22.378], [4.741, 1.86, 16.964], [4.368, 5.242, 17.081], [6.213, 8.792, 15.322], [6.335, 3.405, 22.01], [4.006, 9.33, 14.276], [7.541, 3.169, 18.321], [8.431, 1.297, 15.199], [-0.061, 1.657, 22.438], [0.567, 6.06, 14.983], [2.382, 5.155, 22.376], [9.002, 1.656, 20.91], [1.626, 1.555, 14.782], [5.191, 8.66, 22.438], [4.864, 3.405, 20.62], [2.099, 3.422, 14.118], [6.313, 1.504, 18.248], [8.756, 1.682, 18.83], [6.896, 4.833, 15.165], [2.341, 6.908, 20.422], [8.809, 8.609, 18.79], [4.867, 6.908, 20.623], [3.75, 1.655, 20.91], [-0.059, 5.159, 22.436], [6.994, 6.554, 14.134], [7.59, 10.406, 20.427], [6.337, 10.406, 22.01], [9.0, 5.156, 20.911], [7.632, 8.656, 22.384], [4.846, 8.465, 17.044], [-0.059, 8.653, 22.436], [2.034, 7.104, 18.361], [7.745, 10.394, 18.318], [8.746, 4.477, 14.129], [5.89, 6.552, 17.423], [8.498, 5.073, 18.727], [5.402, 0.562, 12.634], [7.589, 6.906, 20.428], [-0.383, 6.906, 20.616], [5.19, 5.156, 22.435], [3.575, 8.714, 18.713], [3.426, 5.158, 18.837], [3.753, 5.156, 20.906], [5.188, 1.656, 22.436], [2.335, 3.402, 20.423], [2.381, 1.658, 22.386], [5.973, 3.88, 17.077], [7.586, 3.41, 20.426], [6.425, 8.832, 18.186], [4.868, 10.407, 20.617], [4.038, 3.738, 13.747], [-0.44, 4.811, 16.355], [6.14, 3.572, 13.86], [1.546, 8.363, 14.347], [8.621, 2.534, 12.275], [5.478, 10.616, 14.522], [1.006, 8.715, 18.151], [0.916, 5.394, 18.011], [7.502, 10.376, 14.021], [7.618, 8.285, 14.017], [8.361, 3.248, 16.378], [3.317, 7.0, 16.789], [4.806, 5.304, 15.088], [-0.297, 1.596, 14.498]]}, "run_times": ["melt and quench of 2 cells with the learned potential PET-MAD, 64 runs (158 atoms): 1,996 to 6,061 s each on 4 vCPUs (AMD EPYC, Intel Xeon).", "r²SCAN relaxation, 128 runs (158 atoms): 222 to 3,724 s each on 16 vCPUs (AMD EPYC, Intel Xeon).", "HSE06 single point, 4 runs (158 atoms): 370 to 707 s each on 16 vCPUs (AMD EPYC, Intel Xeon)."]}